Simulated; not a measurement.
{"material": "amorphous SiO₂/largely crystalline HfO₂ with an oxide layer of 75% Mo and 25% La", "family": "dipole layers between amorphous silica and largely crystalline hafnia", "design": {"dopant": "Mo", "codopant": "La", "share": 25}, "added_cations_1e14_per_cm2": {"La": 1.81, "Mo": 5.44}, "method": "Learned potentials made this structure. NEP89 quenched the two films, and PET-MAD relaxed them, and then, with every mass set to 25 u, melted the middle of the stack at 5000 K, held it at 3200 K for 4.5 ps, cooled it to 1400 K in 9 ps and then to 100 K, and relaxed it. r²SCAN at 500 eV (PAW, Γ point, dipole correction) then relaxed it for up to 12 steps, towards 0.12 eV/Å. Atoms tagged 0 stayed where the potentials put them, and those tagged 2 moved as one body. The undoped stacks' and crystalline oxides' values were calculated beforehand in the DFT code, with the same PAW files. A threshold shift is the vacuum step of a blank, which is the same stack with a layer of HfO₂, less this stack's.", "check_against_measurements": "This method missed its check: for six elements, differences between mean shifts were 0.32 V off, where 0.25 was allowed and predicting no change gives 0.44. That supports a large change's direction, and not its size. The other quantities are unchecked. No measured shift was compared for Mo.", "limits": "There is no silicon channel, gate metal or fixed charge, and the layer was put at the interface by hand. The potentials have no explicit long-range electrostatics. PET-MAD's energies favour large dipoles more than r²SCAN's do, so it probably exaggerates differences between layers. The slab's free faces can set its gap. The melt's height is fixed by an assumed volume for each oxide, which the added thickness mostly repeats.", "note": "This is one small glass. Its step scatters from glass to glass by 0.6 to 1.2 V, depending on the layer, so only the mean of many is a prediction. A state's shares are as the DFT code divides it among the atoms, and another division would give other shares.", "zero_of_the_shifts": "The blank only adds HfO₂ to HfO₂, which should shift nothing, yet its vacuum step lies 0.26 ± 0.05 V from that of the stack with no layer, for an unknown cause. So the zero of these shifts is unsure by about that much, and those from the blank were mostly more negative than the measured ones.", "threshold_shift_of_all_cells_V": {"mean": -0.326, "standard_error": 0.084, "cells": 125, "mean_from_the_stack_with_no_layer": -0.053}, "r2SCAN": {"vacuum_step_hafnia_less_silica_eV": -1.461, "slab_gap_eV": 2.271, "highest_filled_state_shares": {"O": 0.95, "Si": 0.0, "Hf": 0.05, "La": 0.0, "Mo": 0.0}, "lowest_empty_state_shares": {"O": 0.39, "Si": 0.02, "Hf": 0.0, "La": 0.0, "Mo": 0.59}, "threshold_shift_V": -0.542, "largest_force_left_eV_per_angstrom": 0.162, "dopants": {"La": {"effective_coordination_number": 5.11, "oxygen_bond_angstrom": 2.406, "share_of_its_oxygens_on_Si": 0.25, "share_of_its_oxygens_on_Hf": 0.17}, "Mo": {"effective_coordination_number": 4.22, "oxygen_bond_angstrom": 1.808, "share_of_its_oxygens_on_Si": 0.32, "share_of_its_oxygens_on_Hf": 0.28}}, "Si_O_Si_bridges": 42, "oxygens_on_one_Si": 12, "O_O_bonds": 0}, "structure_from_the_learned_potentials": {"cell_angstrom": [10.5, 10.5, 31.0], "elements": "O O Si O Si Si Si O O O O Si O O O O O O O Si O Si O Si O Si Si O O Si O Si O O O O O Si O O Si O Si Si O O Si O O O O Si Si O O O Si O Si O O O O O O O O Si O Si Si O Hf O O Hf O Hf O O Hf O Hf O O O O O Hf Hf O O Hf O O O O Hf O O Hf O O O O O O O Hf Hf O O O O Hf O Hf O Hf Hf O O Hf Hf Hf O O Hf O O Hf O Hf O O O O Hf O Hf O O O O O O O O O La O O Mo Mo Mo O O O Mo O O O O O Mo La O O O O O Mo O", "tags": "01110001101101101001010101101101101111000100010111111011000110001001110122111111122221211221121121211211112212212122222112221121222221112211212111111111111111111111111111111", "positions_angstrom": [[1.367, 3.552, 9.147], [0.081, 5.665, 10.186], [5.977, 3.351, 10.143], [3.694, 4.067, 13.236], [2.68, 0.043, 7.352], [1.785, 3.06, 7.651], [7.221, 2.867, 6.036], [4.992, 8.973, 13.055], [8.992, 0.125, 10.643], [1.906, 1.447, 7.584], [6.49, 10.485, 11.558], [4.727, 7.756, 12.053], [5.672, 4.278, 8.739], [0.026, 8.616, 14.646], [10.485, 3.36, 11.422], [3.459, 10.0, 8.698], [10.292, 6.718, 19.894], [0.466, 3.497, 6.726], [2.461, 7.602, 8.677], [1.921, 1.032, 13.474], [6.526, 1.433, 5.634], [0.793, 8.671, 13.259], [8.234, 2.994, 7.388], [7.402, 0.414, 10.297], [9.153, 5.465, 6.658], [3.37, 3.25, 11.86], [7.754, 4.213, 14.39], [6.089, 9.77, 6.868], [6.932, 1.994, 10.005], [6.274, 10.002, 13.106], [8.081, 5.749, 8.976], [9.802, 9.201, 10.541], [2.648, 1.024, 14.884], [5.876, 3.805, 6.249], [3.876, 8.034, 16.848], [8.923, 7.888, 10.118], [4.508, 2.947, 10.763], [0.903, 4.293, 10.474], [10.291, 7.312, 7.971], [7.688, 7.738, 7.446], [4.943, 3.433, 7.559], [10.442, 0.514, 16.282], [8.811, 6.591, 7.779], [9.366, 3.856, 6.506], [3.839, 0.305, 6.204], [3.842, 8.287, 10.82], [5.399, 0.698, 6.601], [2.332, 4.486, 11.29], [8.521, 5.908, 11.712], [6.1, 6.986, 11.617], [10.306, 8.749, 11.993], [9.056, 6.277, 10.26], [6.961, 5.696, 12.056], [5.242, 8.067, 8.658], [6.555, 4.352, 11.274], [2.684, 1.846, 12.247], [3.756, 8.474, 9.23], [8.5, 3.417, 5.116], [6.584, 8.789, 8.036], [5.832, 0.738, 14.057], [1.525, 7.143, 13.17], [1.533, 9.385, 7.055], [3.312, 3.668, 7.349], [7.314, 9.8, 9.085], [1.289, 5.3, 18.54], [0.505, 9.265, 9.448], [5.182, 1.82, 7.791], [8.304, 3.911, 17.214], [7.073, 5.538, 13.683], [10.465, 3.277, 13.046], [1.046, 8.33, 8.234], [7.531, 9.186, 13.653], [8.398, 9.658, 24.35], [4.9, 0.593, 25.877], [3.921, 6.571, 12.807], [1.447, 0.187, 20.513], [1.387, 9.367, 22.21], [4.728, 5.386, 20.358], [8.377, 1.62, 21.998], [4.895, 9.396, 22.182], [10.136, 2.72, 21.776], [10.145, 5.526, 24.068], [1.394, 4.407, 24.354], [3.148, 0.27, 24.065], [3.146, 5.517, 24.059], [6.719, 9.352, 20.271], [10.148, 0.275, 24.057], [6.594, 4.389, 20.287], [1.442, 5.352, 20.635], [6.648, 6.993, 25.45], [1.396, 0.592, 25.878], [4.909, 9.904, 18.437], [4.919, 0.177, 20.508], [1.393, 3.034, 25.828], [10.194, 4.167, 20.373], [3.241, 1.338, 20.195], [4.893, 3.035, 25.832], [8.49, 5.226, 20.332], [3.146, 2.991, 23.872], [2.066, 3.311, 16.713], [6.617, 2.816, 21.72], [8.395, 5.846, 25.884], [1.288, 6.863, 22.005], [1.429, 4.093, 22.252], [3.863, 5.116, 17.792], [1.396, 1.594, 21.958], [10.146, 8.249, 23.871], [6.647, 8.247, 23.867], [6.636, 8.103, 21.796], [10.148, 6.996, 25.456], [4.897, 5.844, 25.873], [3.045, 6.605, 20.244], [10.148, 2.999, 23.87], [8.382, 4.141, 22.165], [3.148, 6.99, 25.446], [3.147, 8.243, 23.863], [10.148, 1.742, 25.452], [6.649, 0.274, 24.06], [6.648, 1.74, 25.455], [3.194, 2.708, 21.758], [3.119, 4.095, 20.278], [8.398, 0.592, 25.878], [1.397, 9.657, 24.349], [3.147, 1.74, 25.456], [10.133, 8.069, 21.701], [4.861, 4.156, 22.16], [8.396, 8.287, 25.823], [3.106, 8.003, 21.728], [4.896, 8.285, 25.821], [8.399, 3.034, 25.825], [4.896, 4.402, 24.353], [6.648, 5.522, 24.062], [8.397, 4.409, 24.355], [9.634, 2.926, 17.454], [8.381, 5.042, 18.34], [8.265, 6.912, 21.438], [1.399, 8.286, 25.822], [4.898, 9.656, 24.349], [4.938, 1.616, 22.035], [8.362, 0.207, 20.517], [1.399, 5.845, 25.879], [1.291, 0.69, 18.435], [6.642, 2.995, 23.874], [10.087, 1.47, 20.116], [6.626, 1.402, 20.184], [6.601, 3.134, 14.542], [1.762, 9.959, 13.05], [9.26, 7.786, 17.48], [0.771, 6.223, 16.46], [2.853, 10.452, 16.781], [3.09, 9.375, 20.301], [10.164, 9.461, 20.312], [6.347, 1.598, 15.707], [2.514, 5.582, 13.495], [0.263, 7.103, 17.999], [8.701, 0.232, 18.368], [4.869, 1.295, 16.577], [0.977, 4.486, 13.588], [10.086, 1.157, 17.811], [1.381, 8.398, 18.056], [6.623, 8.245, 16.748], [8.414, 9.375, 22.23], [7.524, 0.416, 16.018], [2.87, 5.691, 15.19], [5.285, 8.228, 17.856], [8.457, 7.911, 15.159], [8.375, 4.77, 15.793], [7.07, 2.888, 17.057], [0.476, 1.837, 13.547], [5.039, 6.85, 21.752], [5.575, 6.917, 19.075], [2.328, 4.952, 17.029], [8.976, 3.597, 13.534]]}, "structure_after_r2SCAN": {"cell_angstrom": [10.5, 10.5, 31.0], "elements": "O O Si O Si Si Si O O O O Si O O O O O O O Si O Si O Si O Si Si O O Si O Si O O O O O Si O O Si O Si Si O O Si O O O O Si Si O O O Si O Si O O O O O O O O Si O Si Si O Hf O O Hf O Hf O O Hf O Hf O O O O O Hf Hf O O Hf O O O O Hf O O Hf O O O O O O O Hf Hf O O O O Hf O Hf O Hf Hf O O Hf Hf Hf O O Hf O O Hf O Hf O O O O Hf O Hf O O O O O O O O O La O O Mo Mo Mo O O O Mo O O O O O Mo La O O O O O Mo O", "tags": "01110001101101101001010101101101101111000100010111111011000110001001110122111111122221211221121121211211112212212122222112221121222221112211212111111111111111111111111111111", "positions_angstrom": [[1.367, 3.552, 9.147], [0.088, 5.663, 10.176], [5.976, 3.326, 10.137], [3.735, 4.074, 13.221], [2.68, 0.043, 7.352], [1.785, 3.06, 7.651], [7.221, 2.867, 6.036], [5.03, 8.93, 13.055], [8.979, 0.077, 10.693], [1.906, 1.447, 7.584], [6.452, 10.51, 11.561], [4.725, 7.713, 12.065], [5.672, 4.278, 8.739], [0.177, 8.845, 14.686], [10.475, 3.386, 11.444], [3.459, 10.0, 8.698], [10.094, 6.808, 19.962], [0.466, 3.497, 6.726], [2.461, 7.602, 8.677], [1.88, 0.97, 13.43], [6.526, 1.433, 5.634], [0.854, 8.659, 13.268], [8.234, 2.994, 7.388], [7.4, 0.396, 10.311], [9.153, 5.465, 6.658], [3.374, 3.251, 11.859], [7.738, 4.214, 14.418], [6.089, 9.77, 6.868], [6.939, 1.976, 9.99], [6.232, 10.04, 13.113], [8.081, 5.749, 8.976], [9.819, 9.17, 10.571], [2.463, 0.93, 14.906], [5.876, 3.805, 6.249], [3.798, 8.192, 17.035], [8.925, 7.871, 10.138], [4.495, 2.929, 10.744], [0.903, 4.291, 10.48], [10.291, 7.312, 7.971], [7.688, 7.738, 7.446], [4.943, 3.433, 7.559], [10.164, 0.51, 16.526], [8.811, 6.591, 7.779], [9.366, 3.856, 6.506], [3.839, 0.305, 6.204], [3.849, 8.255, 10.82], [5.399, 0.698, 6.601], [2.333, 4.467, 11.286], [8.513, 5.857, 11.697], [6.071, 6.921, 11.604], [10.354, 8.674, 12.002], [9.056, 6.261, 10.266], [6.957, 5.651, 12.061], [5.242, 8.067, 8.658], [6.557, 4.308, 11.268], [2.691, 1.859, 12.291], [3.756, 8.474, 9.23], [8.5, 3.417, 5.116], [6.584, 8.789, 8.036], [5.695, 0.752, 14.069], [1.506, 7.093, 13.321], [1.533, 9.385, 7.055], [3.312, 3.668, 7.349], [7.314, 9.8, 9.085], [1.088, 5.327, 18.631], [0.505, 9.265, 9.448], [5.182, 1.82, 7.791], [7.991, 3.936, 17.3], [7.03, 5.466, 13.662], [10.462, 3.244, 13.066], [1.046, 8.33, 8.234], [7.547, 9.38, 13.714], [8.085, 9.719, 24.5], [4.587, 0.654, 26.027], [3.895, 6.583, 12.881], [1.17, 0.249, 20.68], [1.078, 9.427, 22.362], [4.422, 5.472, 20.436], [8.085, 1.687, 22.167], [4.607, 9.456, 22.339], [9.819, 2.807, 21.923], [9.832, 5.586, 24.218], [1.08, 4.467, 24.504], [2.835, 0.331, 24.215], [2.833, 5.578, 24.209], [6.396, 9.412, 20.393], [9.835, 0.336, 24.207], [6.28, 4.466, 20.444], [1.141, 5.412, 20.762], [6.334, 7.054, 25.6], [1.082, 0.653, 26.028], [4.588, 10.145, 18.621], [4.61, 0.274, 20.691], [1.08, 3.095, 25.978], [9.882, 4.253, 20.503], [2.931, 1.421, 20.387], [4.579, 3.096, 25.982], [8.167, 5.29, 20.431], [2.832, 3.052, 24.022], [1.989, 3.403, 16.846], [6.302, 2.905, 21.88], [8.082, 5.906, 26.034], [0.976, 6.92, 22.152], [1.107, 4.164, 22.397], [3.742, 5.154, 18.136], [1.055, 1.664, 22.098], [9.833, 8.309, 24.021], [6.333, 8.308, 24.017], [6.318, 8.152, 21.931], [9.834, 7.056, 25.606], [4.584, 5.905, 26.023], [2.732, 6.687, 20.379], [9.835, 3.06, 24.02], [8.077, 4.221, 22.296], [2.834, 7.051, 25.596], [2.834, 8.304, 24.013], [9.835, 1.803, 25.602], [6.335, 0.335, 24.21], [6.335, 1.801, 25.605], [2.882, 2.798, 21.92], [2.808, 4.171, 20.437], [8.085, 0.653, 26.028], [1.084, 9.718, 24.499], [2.834, 1.801, 25.606], [9.84, 8.137, 21.84], [4.547, 4.227, 22.305], [8.083, 8.348, 25.973], [2.808, 8.052, 21.886], [4.583, 8.346, 25.971], [8.086, 3.095, 25.975], [4.583, 4.463, 24.503], [6.335, 5.582, 24.212], [8.084, 4.47, 24.505], [9.299, 2.924, 17.64], [8.025, 5.033, 18.457], [7.981, 6.999, 21.503], [1.086, 8.346, 25.972], [4.585, 9.717, 24.499], [4.631, 1.697, 22.211], [8.038, 0.272, 20.695], [1.086, 5.905, 26.029], [1.023, 0.835, 18.623], [6.329, 3.056, 24.024], [9.732, 1.561, 20.219], [6.33, 1.48, 20.367], [6.554, 3.133, 14.522], [1.839, 9.92, 12.908], [9.144, 7.54, 17.432], [1.007, 6.424, 16.582], [2.588, 10.521, 16.889], [2.797, 9.448, 20.484], [9.868, 9.552, 20.476], [6.093, 1.714, 15.688], [2.536, 5.542, 13.607], [0.182, 7.142, 18.103], [8.395, 0.235, 18.53], [4.59, 1.408, 16.502], [1.04, 4.383, 13.65], [9.785, 1.215, 18.074], [1.089, 8.602, 18.217], [6.535, 8.547, 17.12], [8.088, 9.436, 22.369], [7.35, 0.613, 16.11], [2.952, 5.582, 15.307], [5.139, 8.465, 18.121], [8.617, 9.133, 15.632], [8.285, 4.67, 15.871], [6.704, 2.988, 17.104], [0.412, 1.746, 13.468], [4.724, 6.911, 21.889], [5.341, 7.074, 19.285], [2.29, 5.031, 17.186], [8.992, 3.582, 13.61]]}, "run_times": ["melt and quench of 2 cells with the learned potential PET-MAD, 64 runs (173 atoms): 2,351 to 5,609 s each on 4 vCPUs (AMD EPYC, Intel Xeon).", "r²SCAN relaxation, 127 runs (173 atoms): 161 to 933 s each on 16 vCPUs (AMD EPYC, Intel Xeon).", "HSE06 single point, 4 runs (173 atoms): 524 to 1,061 s each on 16 vCPUs (AMD EPYC, Intel Xeon)."]}